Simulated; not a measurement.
{"formula": "MgPtAuIn", "space_group": "P4mm", "property": "Bader charges", "method": {"name": "r²SCAN, with Bader's analysis of the density", "program": "our DFT code", "known_error": "In our tests on over 100 crystals, our DFT code's and VASP's mean charges of an element differed by 0.01 e in the median, and by about 0.3 e at most, in perchlorates, where our DFT code's match a calculation with all the electrons."}, "notes": ["A Bader charge is not an oxidation state: in a salt it's usually smaller, and in an alloy it also counts how the atoms share the space.", "Our own script averages the atoms' charges, and gives any maximum of the density on a bond between two like atoms of a non-metal or metalloid to those atoms.", "Electrons between the atoms, as in an electride, count as an atom's unless the density has a maximum there.", "The values leave out spin–orbit coupling."], "structure": {"cell": {"a": 3.321, "c": 6.387}, "sites": [["Mg", "1a", 0, 0, 0], ["Pt", "1b", 0.5, 0.5, 0.2321], ["Au", "1b", 0.5, 0.5, 0.756], ["In", "1a", 0, 0, 0.4769]], "relaxed_in": "r²SCAN", "starting_structure": "a calculated one from the Alexandria database"}, "values": {"mean_charges_e": {"Mg": 1.64, "Pt": -1.33, "Au": -1.08, "In": 0.77}, "mean_basin_volumes_Å3": {"Mg": 5.4, "Pt": 24.3, "Au": 24.8, "In": 16.0}}, "ground_state": {"method": "r²SCAN", "program": "our DFT code", "energy_above_hull_meV_per_atom": 91, "magnetic_order": "none"}, "run_times": {"this_property": ["Our DFT code, r²SCAN single point with Bader charges (4 atoms, 2,744 k-points): 20 s on 4 vCPUs (AMD EPYC)."]}}